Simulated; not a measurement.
{"series": "added X (3.4 per nm², or 1/4 for each (1×1) cell of the unreconstructed face), on bare Ir(100)", "what_changes": "the halogen X", "about": "These values are gathered from the members' own records, and the series may have further members that aren't given here. A pair of members is compared in the methods that have both. The methods disagree on it if two put it in opposite orders, each by more than any stated margin, and it's otherwise too close to tell if one is within that margin. Signs are counted likewise. A percentage is null where the mean size is within the margin. Agreement between methods doesn't show that they're right.", "quantities": [{"quantity": "the mean energy of 1/2 X₂(g) → X(surface), in eV", "methods_and_checks": ["r²SCAN+rVV10, on the lowest structures that a search on learned potentials and DFT's relaxations found. A mean or a change counts from the starting surface. RPBE and rev-vdW-DF2 are single points on the r²SCAN+rVV10 structures and lattice, and of those only rev-vdW-DF2 has dispersion. The cell keeps the untreated lattice, so a modified layer can be strained. Energies have no zero-point, thermal or spin–orbit terms, and none is a barrier. Against measurements, r²SCAN+rVV10 overbound atoms on metals by a mean 12% of their bonds (28% for halogens), where RPBE erred by 5%, and its shifts of levels were off by 38%. Both missed our marks."], "members": [{"member": "F", "note": "The added atoms lie on the surface, and break none of its back bonds.", "r²SCAN+rVV10": -3.07, "RPBE": -2.38, "rev-vdW-DF2": -2.76}, {"member": "Cl", "note": "The added atoms lie on the surface, and break none of its back bonds.", "r²SCAN+rVV10": -2.34, "RPBE": -1.59, "rev-vdW-DF2": -2.07}, {"member": "Br", "note": "The added atoms lie on the surface, and break none of its back bonds.", "r²SCAN+rVV10": -2.3, "RPBE": -1.48, "rev-vdW-DF2": -2.01}, {"member": "I", "note": "The added atoms lie on the surface, and break none of its back bonds.", "r²SCAN+rVV10": -2.67, "RPBE": -1.67, "rev-vdW-DF2": -2.32}], "agreement": {"margin": 0.03, "all methods": {"on_each_member's_sign": {"agree": 4, "disagree": 0}, "on_each_pair's_order": {"agree": 6, "disagree": 0}}, "RPBE against r²SCAN+rVV10": {"on_each_member's_sign": {"agree": 4, "disagree": 0}, "on_each_pair's_order": {"agree": 6, "disagree": 0}, "mean_difference": 0.815, "mean_absolute_difference_as_percent_of_the_mean_size": 31.4, "mean_absolute_difference_in_changes_between_members_as_percent_of_their_mean_size": 37.9}, "rev-vdW-DF2 against r²SCAN+rVV10": {"on_each_member's_sign": {"agree": 4, "disagree": 0}, "on_each_pair's_order": {"agree": 6, "disagree": 0}, "mean_difference": 0.305, "mean_absolute_difference_as_percent_of_the_mean_size": 11.8, "mean_absolute_difference_in_changes_between_members_as_percent_of_their_mean_size": 9.8}}}, {"quantity": "the change of the work function, in eV", "methods_and_checks": ["r²SCAN+rVV10, on the lowest structures that a search on learned potentials and DFT's relaxations found. A mean or a change counts from the starting surface. RPBE and rev-vdW-DF2 are single points on the r²SCAN+rVV10 structures and lattice, and of those only rev-vdW-DF2 has dispersion. The cell keeps the untreated lattice, so a modified layer can be strained. Energies have no zero-point, thermal or spin–orbit terms, and none is a barrier. Against measurements, r²SCAN+rVV10 overbound atoms on metals by a mean 12% of their bonds (28% for halogens), where RPBE erred by 5%, and its shifts of levels were off by 38%. Both missed our marks."], "members": [{"member": "F", "r²SCAN+rVV10": 0.33, "RPBE": 0.29, "rev-vdW-DF2": 0.29}, {"member": "Cl", "r²SCAN+rVV10": -0.21, "RPBE": -0.18, "rev-vdW-DF2": -0.25}, {"member": "Br", "r²SCAN+rVV10": -0.65, "RPBE": -0.62, "rev-vdW-DF2": -0.69}, {"member": "I", "r²SCAN+rVV10": -1.66, "RPBE": -1.57, "rev-vdW-DF2": -1.66}], "agreement": {"margin": 0.03, "all methods": {"on_each_member's_sign": {"agree": 4, "disagree": 0}, "on_each_pair's_order": {"agree": 6, "disagree": 0}}, "RPBE against r²SCAN+rVV10": {"on_each_member's_sign": {"agree": 4, "disagree": 0}, "on_each_pair's_order": {"agree": 6, "disagree": 0}, "mean_difference": 0.0275, "mean_absolute_difference_as_percent_of_the_mean_size": 6.7, "mean_absolute_difference_in_changes_between_members_as_percent_of_their_mean_size": 6.1}, "rev-vdW-DF2 against r²SCAN+rVV10": {"on_each_member's_sign": {"agree": 4, "disagree": 0}, "on_each_pair's_order": {"agree": 6, "disagree": 0}, "mean_difference": -0.03, "mean_absolute_difference_as_percent_of_the_mean_size": 4.2, "mean_absolute_difference_in_changes_between_members_as_percent_of_their_mean_size": 1.9}}}, {"quantity": "the energy to take off Ir(g), in eV", "methods_and_checks": ["r²SCAN+rVV10. Each value is one local removal from the lowest structure that a search found, with ligands from within 5 Å. What stays behind was only relaxed, so a value is an upper bound, and can jump by several eV between members with the atom that was within reach and how well its hole heals. All the methods share those structures, so their agreement doesn't make such a jump a trend in etching. None has been checked against a measurement. RPBE and rev-vdW-DF2 are single points on the r²SCAN+rVV10 structures and lattice, and of those only rev-vdW-DF2 has dispersion. The cell keeps the untreated lattice, so a modified layer can be strained. Energies have no zero-point, thermal or spin–orbit terms, and none is a barrier."], "members": [{"member": "F", "note": "Bonds cut: 7 Ir–Ir and 1 Ir–F.", "r²SCAN+rVV10": 8.21, "RPBE": 6.71, "rev-vdW-DF2": 8.19}, {"member": "Cl", "note": "Bonds cut: 8 Ir–Ir and 1 Ir–Cl.", "r²SCAN+rVV10": 7.64, "RPBE": 6.54, "rev-vdW-DF2": 7.82}, {"member": "Br", "note": "Bonds cut: 8 Ir–Ir and 1 Ir–Br.", "r²SCAN+rVV10": 7.79, "RPBE": 6.49, "rev-vdW-DF2": 7.9}, {"member": "I", "note": "Bonds cut: 8 Ir–Ir and 1 Ir–I.", "r²SCAN+rVV10": 8.01, "RPBE": 6.72, "rev-vdW-DF2": 8.11}], "agreement": {"margin": 0.03, "all methods": {"on_each_member's_sign": {"agree": 4, "disagree": 0}, "on_each_pair's_order": {"agree": 4, "disagree": 1, "too_close_to_tell": 1}}, "RPBE against r²SCAN+rVV10": {"on_each_member's_sign": {"agree": 4, "disagree": 0}, "on_each_pair's_order": {"agree": 4, "disagree": 1, "too_close_to_tell": 1}, "mean_difference": -1.3, "mean_absolute_difference_as_percent_of_the_mean_size": 16.4, "mean_absolute_difference_in_changes_between_members_as_percent_of_their_mean_size": 62.7}, "rev-vdW-DF2 against r²SCAN+rVV10": {"on_each_member's_sign": {"agree": 4, "disagree": 0}, "on_each_pair's_order": {"agree": 6, "disagree": 0}, "mean_difference": 0.0925, "mean_absolute_difference_as_percent_of_the_mean_size": 1.3, "mean_absolute_difference_in_changes_between_members_as_percent_of_their_mean_size": 31.6}}}, {"quantity": "the energy to take off IrX₃(g), in eV", "methods_and_checks": ["r²SCAN+rVV10. Each value is one local removal from the lowest structure that a search found, with ligands from within 5 Å. What stays behind was only relaxed, so a value is an upper bound, and can jump by several eV between members with the atom that was within reach and how well its hole heals. All the methods share those structures, so their agreement doesn't make such a jump a trend in etching. None has been checked against a measurement. RPBE and rev-vdW-DF2 are single points on the r²SCAN+rVV10 structures and lattice, and of those only rev-vdW-DF2 has dispersion. The cell keeps the untreated lattice, so a modified layer can be strained. Energies have no zero-point, thermal or spin–orbit terms, and none is a barrier."], "members": [{"member": "Cl", "note": "Bonds cut: 8 Ir–Ir and 5 Ir–Cl. It had 1 of its 3 ligands, and took 2 from other atoms. With the rest in its lowest known form it would be 7.88 eV in r²SCAN+rVV10.", "r²SCAN+rVV10": 8.17, "RPBE": 5.43, "rev-vdW-DF2": 7.63}, {"member": "Br", "note": "Bonds cut: 8 Ir–Ir and 6 Ir–Br. It had none of its 3 ligands, and took 3 from other atoms. With the rest in its lowest known form it would be 8.30 eV in r²SCAN+rVV10.", "r²SCAN+rVV10": 8.65, "RPBE": 5.76, "rev-vdW-DF2": 8.04}, {"member": "I", "note": "Bonds cut: 8 Ir–Ir and 11 Ir–I. It had 1 of its 3 ligands, and took 2 from other atoms. With the rest in its lowest known form it would be 10.28 eV in r²SCAN+rVV10.", "r²SCAN+rVV10": 10.43, "RPBE": 6.84, "rev-vdW-DF2": 9.5}], "agreement": {"margin": 0.03, "all methods": {"on_each_member's_sign": {"agree": 3, "disagree": 0}, "on_each_pair's_order": {"agree": 3, "disagree": 0}}, "RPBE against r²SCAN+rVV10": {"on_each_member's_sign": {"agree": 3, "disagree": 0}, "on_each_pair's_order": {"agree": 3, "disagree": 0}, "mean_difference": -3.07, "mean_absolute_difference_as_percent_of_the_mean_size": 33.8, "mean_absolute_difference_in_changes_between_members_as_percent_of_their_mean_size": 37.6}, "rev-vdW-DF2 against r²SCAN+rVV10": {"on_each_member's_sign": {"agree": 3, "disagree": 0}, "on_each_pair's_order": {"agree": 3, "disagree": 0}, "mean_difference": -0.693, "mean_absolute_difference_as_percent_of_the_mean_size": 7.6, "mean_absolute_difference_in_changes_between_members_as_percent_of_their_mean_size": 17.3}}}]}